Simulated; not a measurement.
{"formula": "YSi2", "space_group": "I4_1/amd", "property": "vacancy", "of": {"defect": "Si vacancy", "charge": 0}, "method": {"name": "r²SCAN supercell, relaxed in a fixed cell", "program": "dft", "known_error": "In 25 pure metals the vacancy's energy was 0.3 eV from the measured one on average and up to 1.1 eV off; no alloy or metallic compound was checked, and of magnetic compounds only two oxides, whose O vacancies were 0.3 and 0.9 eV too high."}, "notes": ["It is in a supercell of 54 atoms that repeats every 11.1 Å.", "Its cell was run without spin, so no moment was looked for."], "caution": "The crystal's structure or ground state is in some doubt; see the notes after the results.", "values": {"formation_energy_with_its_atom_put_in_its_element_eV": -0.59, "the_same_with_no_atom_moved_eV": -0.28, "element_as": "Si (space group Fd-3m)", "change_of_net_moment_muB": null}, "structure": {"origin_choice": 2, "cell": {"a": 4.01, "c": 14.324}, "sites": [["Y", "4a", 0, 0.75, 0.125], ["Si", "8e", 0, 0.25, 0.2922]], "relaxed_in": "r²SCAN", "starting_structure": "a calculated one from the Materials Project"}, "ground_state": {"method": "r²SCAN", "program": "dft", "energy_above_hull_meV_per_atom": 78, "magnetic_order": "none"}, "notes_on_the_results": {"notes": ["Since its energy is below zero, the perfect crystal would give up some Si to the element.", "Relaxing moves the nearest atoms: 3 Si by 0.29 Å inwards on average. The only distance that shortens by 0.4 Å or more, to under 3.6 Å, is Si–Si, from 4.01 to 3.50 Å.", "A learned potential (PET-OMat) gave DFT its first guess, and found no other low minimum by pushing the atoms around this vacancy.", "The remaining notes are on the crystal's structure and ground state.", "Learned potentials relaxed some other structures of this formula and put them higher, and DFT didn't calculate them, so one may still be lower."]}, "run_times": {"this_property": ["The learned potential PET-OMat, relaxations of a supercell with a vacancy (53 atoms, 1 defect position): 33 s on 16 vCPUs (AMD EPYC).", "r²SCAN relaxation in a fixed cell (53 atoms, 16 k-points, 9 steps): 4 s on one H100 GPU.", "r²SCAN relaxation in a fixed cell (54 atoms, 16 k-points, 4 steps): 21 s on 16 vCPUs (AMD EPYC).", "r²SCAN single point, 3 runs: from 5 s (6 atoms, 144 k-points) to 27 s (53 atoms, 16 k-points) on 4 vCPUs (Intel Xeon 6975P-C), summing to 38 s.", "r²SCAN single point (53 atoms, 128 k-points): 4 s on one H100 GPU.", "Together these used 17 vCPU-minutes and 8 s of an H100.", "Its runs, timed or not, include those on the perfect crystal, but not any shared ones behind its element's energy."]}}